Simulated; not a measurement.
{"formula": "Fe2O(CO3)2", "space_group": "C2/c", "property": "relaxed structure and formation energy", "method": {"name": "r²SCAN+U+rVV10 (U = 2.5 eV on Fe)", "program": "dft", "known_error": "On oxides and halides with a U in our tests, it missed measured formation enthalpies by 0.03 eV per atom and volumes by 2% on average. Its competing phases and elements may have used any of our builds. Put on one zero, their energies agreed within 0.13 meV per atom in nine of ten, but about one magnetic run in fifty ended in another state."}, "notes": ["DFT took every step of the relaxation. No distortion of lower symmetry was looked for, except any that an order of spins or orbitals brings, so the crystal may be unstable against one.", "The hull is built from a list of measured and predicted phases of these elements, in the same method. Most of those were relaxed by a learned potential and then loosely by DFT, which in a few left the potential's cell as it was.", "The energies of the metals with a U, and of O₂, F₂ and Cl₂, each have a shift that is fitted to measured formation enthalpies.", "A label such as O1 counts that element's sites, in the structure's order.", "The formation energy is relative to Fe's fitted energy, graphite and O₂'s fitted energy.", "In our tests on oxides, the gap in r²SCAN with a U missed measured ones by 0.5 eV on average, and was about as often too wide as too narrow.", "r²SCAN+U+rVV10 can choose the wrong magnetic order, or give one to a crystal that really has none."], "caution": "Some of these results are doubtful; see the notes after them.", "structure": {"cell": {"a": 4.856, "b": 8.625, "c": 12.906, "beta": 92.19}, "sites": [["Fe", "8f", -0.0499, 0.0861, 0.1179], ["C", "8f", 0.0664, 0.2387, 0.9052], ["O", "4e", 0, 0.0315, 0.25], ["O", "8f", 0.0607, 0.1175, 0.5592], ["O", "8f", 0.0593, 0.365, 0.6124], ["O", "8f", 0.1759, 0.2731, 0.1093]], "relaxed_in": "r²SCAN+U+rVV10 (U = 2.5 eV on Fe)", "before_relaxation": {"source": "a calculated one from the Materials Project", "space_group": "C2/c", "cell": {"a": 4.953, "b": 8.601, "c": 16.013, "beta": 90.62}, "sites": [["Fe", "8f", 0.0012, 0.1644, 0.1363], ["C", "8f", 0.0002, 0.1674, 0.9037], ["O", "4e", 0, 0.1624, 0.25], ["O", "8f", 0.1214, 0.0343, 0.594], ["O", "8f", 0.1388, 0.2947, 0.5956], ["O", "8f", 0.2392, 0.327, 0.0974]]}}, "values": {"formation_energy_eV_per_atom": -1.469, "energy_above_hull_meV_per_atom": 85, "band_gap_eV": 2.92, "gap_is_direct": false, "least_direct_gap_eV": 2.94, "density_g_per_cm3": 3.05, "volume_Å3_per_atom": 12.28, "magnetic_order": "antiferromagnetic", "kind_of_order_is_decided_in_this_method": true, "net_moment_μB_per_formula_unit": 0.0, "dimensions_of_bonding": 3, "is_polar": false, "nearest_neighbours_Å": {"C–O": 1.27, "Fe–O": 1.78}, "neighbours": {"Fe": "5 O (4 at 1.78 to 1.99 and 1 at 2.30 Å) [distorted FeO₅ trigonal bipyramid]", "C": "3 O (1 at 1.27, 1 at 1.28 and 1 at 1.31 Å)", "O1": "2 Fe at 1.78 Å (149° apart)", "O2": "1 C at 1.31 Å and 2 Fe at 1.99 and 2.30 Å", "O3": "1 C at 1.27 Å and 1 Fe at 1.94 Å (C–O–Fe 131°)", "O4": "1 C at 1.28 Å and 1 Fe at 1.96 Å (C–O–Fe 120°)"}, "shortest_distances_of_other_pairs_Å": {"Fe–Fe": 3.43}, "lowest_mixture_of_other_formulas": [{"formula": "CO2", "space_group": "Pa-3", "share_of_atoms": 0.545, "formation_energy_eV_per_atom": -1.419, "structure_is_from": "the Materials Project"}, {"formula": "Fe2O3", "space_group": "R-3c", "share_of_atoms": 0.455, "formation_energy_eV_per_atom": -1.715, "structure_is_from": "the Materials Project"}], "energy_above_that_mixture_meV_per_atom": 85}, "notes_on_the_results": {"notes": ["The crystal's relaxation moved far from the starting structure.", "Through its 5 O, Fe shares an edge with 1 Fe, and corners with 1 Fe (Fe–O–Fe 149°) and 4 C. Through its 3 O, C shares corners with 4 Fe.", "The crystal's strongest bonds, judged by their lengths, formed layers before its relaxation, and now form a three-dimensional network. A bond that joins them, Fe–O, has shortened from 3.90 to 2.30 Å.", "Started from a learned potential's guess instead, DFT relaxes the crystal into another form, which isn't clearly lower.", "No other structure of this formula was found to lie lower.", "A non-collinear magnetic order, of which none was calculated, is likely to be lower.", "Occupations of the d shells' natural orbitals, out of 1 for each spin, with U = 2.5 eV on Fe: Fe, majority 0.99 × 4, 0.98 and minority 0.26, 0.21, 0.18, 0.12, 0.09.", "The band gap is indirect, from a point near k = (0.21, 0, 0.02) to the zone-boundary point k = (0.5, 0.5, 0). The least direct gap lies at the zone-boundary point k = (0.5, 0.5, 0). Here k is in the reciprocal axes of the conventional cell."]}, "run_times": {"relaxation_and_ground_state": ["The learned potential PET-OMat, first guess at the structure, which DFT may not use (22 atoms): 12 s on 4 vCPUs (AMD EPYC).", "r²SCAN+U+rVV10 single point, 41 runs (spin-polarised): from 5 s (22 atoms, 40 k-points, light settings) to 44 s (44 atoms, 96 k-points) on 16 vCPUs, summing to 10 min.", "r²SCAN+U+rVV10 single point (22 atoms, 40 k-points, light settings): 10 s on 4 vCPUs (Intel Xeon).", "r²SCAN+U+rVV10 relaxation, 9 runs (spin-polarised): from 7 s (22 atoms, 24 k-points, 2 steps) to 47 s (44 atoms, 20 k-points, 7 steps) on 16 vCPUs, summing to 3.7 min.", "r²SCAN+U+rVV10 single point (22 atoms, 40 k-points, light settings): 17 s on 4 vCPUs (AMD EPYC).", "r²SCAN+U+rVV10 single point with band energies, 2 runs (22 atoms, 192 k-points, spin-polarised): 37 s (bands at 42 k-points) and 88 s (bands at 107 k-points) on 16 vCPUs (Intel Xeon).", "Together these used 4.4 vCPU-hours."]}}